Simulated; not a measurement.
{"formula": "Hg2MnCl6", "space_group": "C2/m", "property": "magnetic ground state among collinear orders", "method": {"name": "r²SCAN+U+rVV10 (U = 1.7 eV on Mn)", "program": "dft", "known_error": "On oxides and halides with a U in our tests, it told rightly whether a magnet has a net moment or is an antiferromagnet in 158 of 184, missed measured ordered moments by 0.3 μB on average, and gave an order to 10 of 11 that really have none. Its competing phases and elements may have used any of our builds. Put on one zero, their energies agreed within 0.13 meV per atom in nine of ten, but about one magnetic run in fifty ended in another state."}, "notes": ["The moments are spins alone, and a site's is that within a sphere whose radius is about 0.4 of its atom's shortest bond.", "A label such as Cl3 counts that element's sites, in the structure's order.", "The values with spin–orbit coupling rest on a further run, with no atom moved and the spins started along c. All the others leave it out.", "In our tests on five chlorides and bromides, the gap in r²SCAN with a U was up to 1.5 eV too narrow."], "caution": "Some of these results are doubtful; see the notes after them.", "structure": {"cell": {"a": 13.329, "b": 3.806, "c": 8.903, "beta": 101.25}, "sites": [["Hg", "4i", 0.3292, 0, 0.6755], ["Mn", "2a", 0, 0, 0], ["Cl", "4i", 0.0271, 0, 0.2918], ["Cl", "4i", 0.3112, 0, 0.3635], ["Cl", "4i", 0.3689, 0, 0.9846]], "relaxed_in": "r²SCAN+U+rVV10 (U = 1.7 eV on Mn)", "starting_structure": "a calculated one from the Alexandria database"}, "values": {"magnetic_order": "antiferromagnetic", "kind_of_order_is_decided_in_this_method": false, "net_moment_μB_per_formula_unit": 0.0, "site_moments_μB": {"Mn": [4.51, -4.51], "Cl3": [0.04, -0.04]}, "with_spin_orbit": {"sizes_of_spin_moments_μB": {"Mn": 4.51}}, "without_it_on_the_same_k_points": {"sizes_of_spin_moments_μB": {"Mn": 4.51}}, "list_of_orders": [{"order": "the ground state's order (spins opposed in none of the Mn–Mn pairs at 3.81 Å, all at 6.93 Å and all at 8.90 Å)", "energy_meV_per_magnetic_atom": -0.3}, {"order": "spins opposed in none of the Mn–Mn pairs at 3.81 Å, all at 6.93 Å and half at 8.90 Å", "energy_meV_per_magnetic_atom": -0.3}, {"order": "spins opposed in none of the Mn–Mn pairs at 3.81 Å, all at 6.93 Å and none at 8.90 Å", "energy_meV_per_magnetic_atom": -0.3}, {"order": "spins opposed in none of the Mn–Mn pairs at 3.81 Å, none at 6.93 Å and all at 8.90 Å", "energy_meV_per_magnetic_atom": -0.1}, {"order": "parallel spins", "energy_meV_per_magnetic_atom": 0}, {"order": "spins opposed in all of the Mn–Mn pairs at 3.81 Å, half at 6.93 Å and all at 8.90 Å", "energy_meV_per_magnetic_atom": 2.3}]}, "ground_state": {"method": "r²SCAN+U+rVV10", "program": "dft", "energy_above_hull_meV_per_atom": 26}, "notes_on_the_results": {"notes": ["By their coarse meshes of k-points, the list's energies can be several meV off.", "The magnetic order is undecided, since the lowest states are too close to rank with confidence. One of them has a net moment of 5.0 μB per formula unit, and the values are for another. Spins are parallel out to 3.81 Å, and opposed in all of the Mn–Mn pairs at 6.93 Å and in none at 7.61 Å.", "This is the lowest state found from 12 collinear starts. The list's distances and energies, per Mn, are from rougher runs with fewer k-points, on the structure relaxed from parallel spins. With the full k-points, and relaxed only where that promised a gain, this state lies 0.3 meV per Mn below parallel spins. Relaxing this order promised next to no gain, so its structure is the one to which the parallel start relaxed. The gap depends on the order: in r²SCAN+U+rVV10 and on the same k-points, another state, with a net moment of 5.0 μB per formula unit, has a gap that is 0.08 eV narrower. The list leaves out further states, from +0.9 up."]}}